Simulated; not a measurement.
{"formula": "CaPdSi", "space_group": "P2_1/c", "property": "Raman spectrum", "method": {"name": "harmonic modes at Γ, from force constants by perturbation theory in r²SCAN", "program": "The DFT code, with our own scripts for the modes and their symmetries", "known_error": "In our tests on 8 metals, half of 23 measured Raman lines were met within 2.1%, but three were 13 to 15% off."}, "notes": ["Only a few kinds of bond are examined in naming a mode's motion, so it may also stretch others.", "The lines' areas aren't calculated.", "The k-points can move a metal's low modes far: in our tests a denser mesh raised one by half in one metal, and made a large imaginary one real in another."], "caution": "Some of these results are doubtful; see the notes after them.", "values": {"lines_allowed_by_symmetry": 18, "strongest_line_cm-1": null, "strongest_line_percent_of_area": null, "strongest_line_efficiency_1e-9_per_cm_per_sr": null, "total_efficiency_1e-9_per_cm_per_sr": null, "lines": [{"frequency_cm-1": 86, "symmetry": "Bg", "kinetic_energy_and_motion": "Pd 93%"}, {"frequency_cm-1": 97, "symmetry": "Ag", "kinetic_energy_and_motion": "Pd 84%"}, {"frequency_cm-1": 112, "symmetry": "Bg", "kinetic_energy_and_motion": "Pd 50%, Si 30%, Ca 20%"}, {"frequency_cm-1": 114, "symmetry": "Ag", "kinetic_energy_and_motion": "Pd 90%"}, {"frequency_cm-1": 124, "symmetry": "Ag", "kinetic_energy_and_motion": "Ca 60%, Pd 25%, Si 15%"}, {"frequency_cm-1": 127, "symmetry": "Bg", "kinetic_energy_and_motion": "Pd 93%"}, {"frequency_cm-1": 140, "symmetry": "Ag", "kinetic_energy_and_motion": "Pd 72%, Ca 25%"}, {"frequency_cm-1": 167, "symmetry": "Bg", "kinetic_energy_and_motion": "Ca 93%"}, {"frequency_cm-1": 188, "symmetry": "Ag", "kinetic_energy_and_motion": "Ca 93%"}, {"frequency_cm-1": 188, "symmetry": "Bg", "kinetic_energy_and_motion": "Ca 48%, Pd 36%, Si 15%"}, {"frequency_cm-1": 192, "symmetry": "Ag", "kinetic_energy_and_motion": "Ca 61%, Si 30%"}, {"frequency_cm-1": 196, "symmetry": "Bg", "kinetic_energy_and_motion": "Ca 94%"}, {"frequency_cm-1": 246, "symmetry": "Ag", "kinetic_energy_and_motion": "Si 61%, Ca 35%"}, {"frequency_cm-1": 255, "symmetry": "Bg", "kinetic_energy_and_motion": "Si 67%, Pd 18%, Ca 15%; stretches Pd–Si"}, {"frequency_cm-1": 271, "symmetry": "Ag", "kinetic_energy_and_motion": "Si 84%; stretches Pd–Si"}, {"frequency_cm-1": 279, "symmetry": "Bg", "kinetic_energy_and_motion": "Si 76%, Ca 21%; stretches Pd–Si"}, {"frequency_cm-1": 351, "symmetry": "Ag", "kinetic_energy_and_motion": "Si 88%; stretches Pd–Si"}, {"frequency_cm-1": 378, "symmetry": "Bg", "kinetic_energy_and_motion": "Si 96%; stretches Pd–Si"}], "optical_modes_by_where_symmetry_allows_them": {"Raman": "9Ag + 9Bg", "infrared": "8Au + 7Bu"}}, "structure": {"cell": {"a": 5.883, "b": 5.752, "c": 7.767, "beta": 116.54}, "sites": [["Ca", "4e", 0.2038, 0.1284, 0.3845], ["Pd", "4e", 0.3862, 0.6121, 0.3119], ["Si", "4e", 0.2184, 0.6191, 0.5464]], "relaxed_in": "r²SCAN", "starting_structure": "a calculated one from the Materials Project"}, "ground_state": {"method": "r²SCAN", "program": "dft", "energy_above_hull_meV_per_atom": 7, "magnetic_order": "none"}, "notes_on_the_results": {"notes": ["In r²SCAN the crystal has no gap, so any laser would be in resonance.", "A separate calculation of its harmonic spectrum, by frozen waves, found no imaginary mode at its own wavevectors.", "The remaining notes are on the crystal's structure and ground state.", "Learned potentials relaxed some other structures of this formula and put them higher, and DFT didn't calculate them, so one may still be lower."]}, "run_times": {"this_property": ["r²SCAN DFPT Γ-point phonons with their ground state (12 atoms, 392 k-points): 39 min on 16 vCPUs (Intel Xeon)."]}}